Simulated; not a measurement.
{"formula": "Sr2LaCu2GaO7", "space_group": "Ima2", "property": "dielectric response", "method": {"name": "r²SCAN finite displacements for the vibrations and the Born charges, by forces and Berry phases, and HSE06 perturbation theory for the electronic permittivity, at 0 K, in its magnetic order", "program": "dft", "known_error": "In our tests of this method on magnetic insulators in which HSE06 gave a value, most of them with a U, the electronic permittivity was typically 5% from the measured one (12 crystals, whose mean errors reached 10%), and the static one typically 7% (15, many measured at room temperature, whose mean errors reached 21%)."}, "notes": ["Perturbation theory here doesn't take r²SCAN with spin, so the electronic permittivity is HSE06's, on the same structure.", "The indices and the reflectance, at normal incidence, hold well below the gap and above the vibrations, and the polarisability is by Clausius and Mossotti's relation. A single permittivity is a mean over directions, and the single index and the reflectance follow from the mean electronic permittivity. The principal indices are listed lowest first, and the birefringence is their spread.", "Tensors have x along a and y in the plane of a and b, and a Born tensor is that of the atom at its site's listed position, with a row for each direction of the field. An element's sites are numbered in the structure's order.", "The listed frequencies are harmonic, at Γ and transverse, with each degenerate set given once. Stability away from Γ wasn't calculated.", "The static permittivity is for a cell that keeps its shape, so it leaves out any part from a piezoelectric strain.", "The remaining notes are on the crystal's structure and ground state.", "r²SCAN can choose the wrong magnetic order, or give one to a crystal that really has none."], "caution": "Some of these results are doubtful; see the notes after them.", "structure": {"cell": {"a": 23.091, "b": 5.568, "c": 5.45}, "sites": [["Sr", "8c", 0.1532, 0.0179, 0], ["La", "4a", 0, 0, 0.0038], ["Cu", "8c", 0.078, 0.5012, 0.0041], ["Ga", "4b", 0.25, 0.5707, 0.9656], ["O", "4b", 0.25, 0.6263, 0.6219], ["O", "8c", 0.0679, 0.2481, 0.2528], ["O", "8c", 0.071, 0.7502, 0.7547], ["O", "8c", 0.1777, 0.0481, 0.5291]], "relaxed_in": "r²SCAN", "starting_structure": "a calculated one from the Materials Project"}, "values": {"static_permittivity": 13.8, "electronic_permittivity": 4.22, "ionic_permittivity": 9.6, "refractive_index": 2.05, "principal_refractive_indices": [1.958, 2.095, 2.108], "birefringence": 0.15, "reflectance_below_the_gap": 0.119, "electronic_polarisability_Å3_per_formula_unit": 21.7, "static_permittivity_tensor": [[11.8, 0, 0], [0, 13.3, 0], [0, 0, 16.3]], "electronic_permittivity_tensor": [[3.83, 0, 0], [0, 4.44, 0], [0, 0, 4.39]], "born_charges_e": [{"site": "Sr", "mean": 2.55, "tensor": [[2.73, -0.05, 0.07], [-0.1, 2.51, -0.01], [0.09, -0.05, 2.42]]}, {"site": "La", "mean": 3.86, "tensor": [[3.66, 0.08, 0], [0.09, 3.99, 0], [0, 0, 3.93]]}, {"site": "Cu", "mean": 2.02, "tensor": [[1.12, -0.05, 0.04], [0.11, 2.58, 0.01], [0.01, -0.01, 2.36]]}, {"site": "Ga", "mean": 2.74, "tensor": [[3.3, 0, 0], [0, 2.29, -0.06], [0, 0.22, 2.62]]}, {"site": "O1", "mean": -2.2, "tensor": [[-2.27, 0, 0], [0, -1.94, 0.41], [0, 0.45, -2.38]]}, {"site": "O2", "mean": -2.34, "tensor": [[-1.71, -0.03, -0.01], [-0.02, -2.77, 0.5], [-0.01, 0.46, -2.53]]}, {"site": "O3", "mean": -2.2, "tensor": [[-1.59, -0.01, 0], [0, -2.52, 0.41], [0.01, 0.52, -2.49]]}, {"site": "O4", "mean": -2.24, "tensor": [[-2.89, 0.37, 0.15], [0.41, -1.97, -0.06], [0.15, -0.01, -1.85]]}], "infrared_active_frequencies_cm-1": [76, 80, 81, 106, 110, 123, 124, 125, 138, 144, 145, 147, 149, 156, 156, 160, 167, 174, 174, 175, 188, 195, 205, 213, 221, 235, 242, 244, 254, 260, 278, 281, 282, 292, 298, 313, 326, 327, 327, 340, 352, 381, 385, 386, 412, 425, 442, 458, 531, 533, 534, 553, 582, 594, 656, 662, 684], "permittivity_that_each_adds": [0.03, 0.01, 0.19, 0.82, 0.01, 0.01, 0.02, 0.3, 0.01, 0.01, 0.17, 0.01, 0.02, 0.48, 0.41, 0.02, 0.07, 0.71, 0.38, 0.38, 0.15, 0.04, 0.0, 0.0, 0.61, 0.53, 0.0, 0.01, 0.0, 0.46, 0.03, 0.0, 0.01, 0.02, 0.01, 0.0, 0.03, 0.97, 0.7, 0.8, 0.01, 0.13, 0.0, 0.0, 0.06, 0.0, 0.04, 0.01, 0.28, 0.0, 0.31, 0.05, 0.06, 0.06, 0.0, 0.16, 0.0], "other_optical_frequencies_cm-1": [83, 122, 125, 147, 149, 151, 162, 207, 228, 266, 279, 296, 361, 394, 502, 538, 565, 637], "highest_polar_longitudinal_frequency_cm-1": 720}, "ground_state": {"method": "r²SCAN", "program": "dft", "energy_above_hull_meV_per_atom": 0, "magnetic_order": "antiferromagnetic"}, "notes_on_the_results": {"notes": ["Of the 9.60 that the ions add to the mean permittivity, 0.97 comes from the vibration at 327 cm⁻¹ (kinetic energy 73% O, 13% La and 12% Ga), 0.82 from that at 106 cm⁻¹ (56% Sr, 20% Ga and 15% O) and 0.80 from that at 340 cm⁻¹ (83% O and 16% Cu). The lowest vibration that adds 0.1 or more is at 81 cm⁻¹ (36% La, 28% Ga, 19% O and 11% Sr), and adds 0.19. The polar vibrations' mean frequency, weighted by what each adds and taken over inverse squares, is 183 cm⁻¹.", "The lowest optical vibration's kinetic energy is 80% Sr and 14% Cu, and the highest one's 99% O.", "Where the gap without exact exchange is narrow or closed, as it is here, HSE06's electronic permittivity can be far off.", "Whether it has a gap depends on its magnetic state, since it is a metal in at least one other that was tried.", "For comparison, the crystal was relaxed again and calculated wholly in PBEsol, with a U of 7 eV on Cu. Its volume there is 0.8% smaller. Its gap on the k-mesh is then 0.82 eV. That gives a mean electronic permittivity of 5.90 and a static one of 16.1, with the lowest vibration at 74 cm⁻¹. That relaxation, and any run in PBEsol with phonons or Berry phases, count in this record's times, but not in its values.", "The remaining notes are on the crystal's structure and ground state.", "Without a U, the gap in r²SCAN of a compound with moments on an open d shell can be several times too narrow."]}, "run_times": {"this_property": ["r²SCAN finite-difference Γ-point phonons with their ground state (26 atoms, 64 k-points, spin-polarised): 27 min on 16 vCPUs (AMD EPYC).", "r²SCAN single point with Berry-phase polarisation, 42 runs (26 atoms, 7×7×7 k-mesh, spin-polarised): 1.7 to 5.6 min each on 16 vCPUs, summing to 2.0 h.", "HSE06 single point (26 atoms, 25 k-points, spin-polarised): 1.7 min on 16 vCPUs (AMD EPYC).", "HSE06 DFPT permittivity and Born charges with their ground state (26 atoms, 25 k-points, further k-points of its own for the field's response, spin-polarised): 14 min on 32 vCPUs (AMD EPYC).", "PBEsol+U single point (26 atoms, 25 k-points, spin-polarised): 52 s on 4 vCPUs (AMD EPYC).", "PBEsol+U search for the lowest filling of the orbitals (26 atoms, 9 k-points, spin-polarised, light settings): 40 s on 4 vCPUs (AMD EPYC).", "PBEsol+U single point (26 atoms, 25 k-points, spin-polarised): 43 s on 4 vCPUs (AMD EPYC).", "PBEsol+U single point, 2 runs (26 atoms, spin-polarised): 50 s (147 k-points) and 59 s (192 k-points) on 16 vCPUs (AMD EPYC).", "PBEsol+U relaxation (26 atoms, 64 k-points, spin-polarised, 8 steps): 75 s on 16 vCPUs (AMD EPYC).", "PBEsol+U single point with band energies, 2 runs (26 atoms, 147 k-points, spin-polarised): 79 s (bands at 55 k-points) and 1.9 min (bands at 124 k-points) on 16 vCPUs (AMD EPYC).", "PBEsol+U DFPT Γ-point phonons, permittivity and Born charges with their ground state (26 atoms, 64 k-points, further k-points of its own for the field's response, spin-polarised): 14 min on 16 vCPUs (AMD EPYC).", "Together these used 53 vCPU-hours."]}}